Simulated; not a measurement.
{"formula": "MgScCrS4", "space_group": "Imma", "property": "electric field gradients and quadrupole couplings", "method": {"name": "r²SCAN", "program": "dft", "known_error": "In our tests on 74 crystals, none a known magnet or with a U, 83 quadrupole couplings lay typically 10% from the measured ones, but small ones can be far off, and in four salts with nearly degenerate d orbitals Fe's Mössbauer splittings were mostly 1.6 to 3 times too large."}, "notes": ["The gradients are for atoms at rest. Vzz is the tensor's principal value of largest size. A coupling is the size of eQVzz/h, for the isotope's tabulated quadrupole moment Q (Stone, IAEA, INDC(NDS)-0833, 2021). A site's number counts its element's sites in the structure's order.", "The gradients are those of the magnetic state, whose order, uneven filling of the orbitals or slight distortion can give a site a gradient or an asymmetry that the structure's symmetry forbids. Where it makes a site's atoms differ, the largest is given. An NQR line leaves out the hyperfine field of that order, which would split it.", "The remaining notes are on the crystal's structure and ground state.", "r²SCAN can choose the wrong magnetic order, or give one to a crystal that really has none."], "caution": "Some of these results are doubtful; see the notes after them.", "values": {"sites": {"Mg": {"Vzz_1e21_V_per_m2": 0.119, "asymmetry": 1.0, "isotope": "25Mg", "quadrupole_coupling_size_MHz": 0.574, "highest_NQR_line_MHz": 0.152}, "Sc": {"Vzz_1e21_V_per_m2": 1.14, "asymmetry": 0.25, "Vzz_axis": "at 73° to its shortest bond (to S)", "isotope": "45Sc", "quadrupole_coupling_size_MHz": 6.04, "highest_NQR_line_MHz": 1.29}, "Cr": {"Vzz_1e21_V_per_m2": -1.01, "asymmetry": 0.51, "isotope": "53Cr", "quadrupole_coupling_size_MHz": 3.67, "highest_NQR_line_MHz": 1.91}, "S1": {"Vzz_1e21_V_per_m2": -5.14, "asymmetry": 0.14, "isotope": "33S", "quadrupole_coupling_size_MHz": 8.62, "highest_NQR_line_MHz": 4.33}, "S2": {"Vzz_1e21_V_per_m2": 4.75, "asymmetry": 0.37, "isotope": "33S", "quadrupole_coupling_size_MHz": 7.97, "highest_NQR_line_MHz": 4.08}}}, "structure": {"cell": {"a": 7.35, "b": 7.394, "c": 10.421}, "sites": [["Mg", "4e", 0, 0.25, 0.6237], ["Sc", "4a", 0, 0, 0], ["Cr", "4c", 0.25, 0.25, 0.25], ["S", "8h", 0, 0.0287, 0.247], ["S", "8i", 0.2386, 0.25, 0.0162]], "relaxed_in": "r²SCAN", "starting_structure": "a calculated one from the Materials Project"}, "ground_state": {"method": "r²SCAN", "program": "dft", "energy_above_hull_meV_per_atom": 27, "magnetic_order": "antiferromagnetic"}, "notes_on_the_results": {"notes": ["Where the asymmetry is near 1, Vzz's sign and axis say little.", "The remaining notes are on the crystal's structure and ground state.", "Without a U, the gap in r²SCAN of a compound with moments on an open d shell can be several times too narrow."]}, "run_times": {"this_property": ["r²SCAN single point with electric field gradients (28 atoms, 64 k-points, spin-polarised): 21 s on 16 vCPUs (AMD EPYC)."]}}